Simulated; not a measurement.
{"formula": "Sr4Zr4O11", "space_group": "P1", "property": "piezoelectric response", "method": {"name": "r²SCAN, from the Berry phases and stresses of strained cells, the Born charges and the vibrations at Γ, at 0 K", "program": "dft", "known_error": "In our tests of r²SCAN on three crystals like wurtzite, d₃₃ was 2 to 20% from the measured one, and a soft crystal's coefficients, or those whose electrons' and atoms' parts largely cancel, can be much further off."}, "notes": ["The coefficients are the independent ones of one domain, in Voigt's notation, with x along a and y in the plane of a and b. e is for a held strain, and d for a free crystal. Both change sign in the inverted crystal."], "structure": {"cell": {"a": 5.814, "b": 5.828, "c": 8.22, "alpha": 89.85, "beta": 89.99, "gamma": 90.02}, "sites": [["Sr", "1a", 0, 0, 0], ["Sr", "1a", 0.0069, 0.0442, 0.499], ["Sr", "1a", 0.5013, 0.5521, 0.4999], ["Sr", "1a", 0.5124, 0.4985, 0.0065], ["Zr", "1a", 0.0032, 0.5232, 0.7533], ["Zr", "1a", 0.0079, 0.5227, 0.2521], ["Zr", "1a", 0.5043, 0.0225, 0.7543], ["Zr", "1a", 0.5052, 0.0242, 0.253], ["O", "1a", 0.0782, 0.5422, 0.0039], ["O", "1a", 0.2235, 0.8064, 0.2934], ["O", "1a", 0.2296, 0.7948, 0.7117], ["O", "1a", 0.2938, 0.31, 0.289], ["O", "1a", 0.4327, 0.0345, 0.0045], ["O", "1a", 0.5735, 0.014, 0.5061], ["O", "1a", 0.7272, 0.7453, 0.7972], ["O", "1a", 0.7224, 0.7385, 0.2227], ["O", "1a", 0.7749, 0.2488, 0.7937], ["O", "1a", 0.7926, 0.2374, 0.2154], ["O", "1a", 0.9391, 0.5, 0.5057]], "relaxed_in": "r²SCAN", "starting_structure": "a calculated one from the Open Quantum Materials Database"}, "values": {"largest_longitudinal_e_C_per_m2": 1.7, "largest_longitudinal_d_pC_per_N": 7.3, "largest_shear_d_pC_per_N": 9.4, "size_of_hydrostatic_d_pC_per_N": 4.3, "largest_longitudinal_g_mV_m_per_N": 15.6, "largest_thickness_coupling_k2_percent": 2.3, "largest_shear_thickness_coupling_k2_percent": 1.4, "largest_clamped_film_e31f_C_per_m2": 0.73, "largest_harvesting_figure_GPa": 1.1, "e_C_per_m2": {"e11": 0.21, "e12": 0.29, "e13": -0.02, "e14": 0.01, "e15": -0.29, "e16": 0.32, "e21": 0.27, "e22": 0.61, "e23": 0.16, "e24": -0.25, "e25": -0.1, "e26": 0.24, "e31": -0.26, "e32": 0.13, "e33": -1.7, "e34": -0.06, "e35": 0.0, "e36": -0.15}, "d_pC_per_N": {"d11": 0.4, "d12": 1.0, "d13": -0.5, "d14": 0.4, "d15": -3.7, "d16": 3.8, "d21": 0.0, "d22": 2.6, "d23": -0.1, "d24": -2.9, "d25": -1.1, "d26": 2.5, "d31": 0.8, "d32": 3.0, "d33": -7.3, "d34": -0.6, "d35": 0.0, "d36": -2.9}}, "ground_state": {"method": "r²SCAN", "program": "dft", "energy_above_hull_meV_per_atom": 58, "magnetic_order": "none"}, "notes_on_the_results": {"notes": ["Elastic constants, with the atoms free and no field: C₁₁ = 238, C₁₂ = 97.1, C₁₃ = 93.9, C₂₂ = 229, C₂₃ = 79.6, C₃₃ = 276, C₄₄ = 84.7, C₅₅ = 80.6 and C₆₆ = 77.9 GPa, among others.", "The longitudinal e is largest in size along c, at −1.70 C/m². Of that, −0.01 comes from the electrons with the atoms held, and −1.69 from the atoms' shifts.", "A plate's most nearly longitudinal thickness vibration has a coupling k² of up to 2.3%, with the plate's normal along (x, y, z) = (0.00, −0.04, 1.00). Along it, the static permittivity with the cell held is 51.2, and the stiffness against stretching is 275 GPa. A shear thickness vibration's k² is up to 1.4%, with the normal along (x, y, z) = (0.49, 0.58, 0.65). Its motion is along (x, y, z) = (−0.43, −0.48, 0.76), with an e of 0.83 C/m² in size and a stiffness at zero field of 95.6 GPa. The static permittivity along that normal is 56.5.", "In a film that its substrate holds in the plane, the transverse coefficient e₃₁,f, which is the charge on its faces for a stretch in the plane, is up to 0.73 C/m² in size, with the film's normal along (x, y, z) = (0.15, 0.15, 0.98). With that normal, e₃₁,f is +0.73 C/m² for a stretch along (x, y, z) = (−0.22, 0.97, −0.11), against +0.33 for one across that. Of the +0.73, 0.00 comes from the electrons with the atoms held, and +0.73 from the atoms' shifts, to which the vibration at 110 cm⁻¹ (50% Sr and 45% O, by kinetic energy) gives +0.40. The harvesting figure e₃₁,f²/ε is up to 1.1 GPa, with the normal along (x, y, z) = (0.09, 0.15, 0.98), where the film's relative permittivity is 53.3.", "In size, the largest longitudinal d is 7.3 pC/N, along (x, y, z) = (0.00, 0.03, 1.00). The largest voltage coefficient g of a plate with electrodes on its faces, which is d over the free crystal's permittivity, both along its normal, is 15.6 mV m/N, along c. The largest shear coefficient of any cut is 9.4 pC/N in size, with the field along (x, y, z) = (0.26, 0.69, 0.68), and the shear in a plane that contains the field. The hydrostatic coefficient, which is the polarisation that an equal pressure on all sides gives, is 4.3 pC/N in size.", "The remaining notes are on the crystal's structure and ground state.", "At its size, the gap in r²SCAN is typically 20 to 40% too narrow, by our tests, and can be under half the real one."]}, "run_times": {"this_property": ["r²SCAN DFPT Γ-point phonons, permittivity and Born charges with their ground state (19 atoms, 150 k-points, further k-points of its own for the field's response): 6.9 min on 16 vCPUs (Intel Xeon).", "r²SCAN single point with Berry-phase polarisation, 13 runs (19 atoms, 384 k-points): 59 to 99 s each on 16 vCPUs (Intel Xeon), summing to 16 min.", "Together these used 6.0 vCPU-hours."]}}